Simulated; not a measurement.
{"formula": "Ti2Co", "space_group": "Fd-3m", "property": "altermagnetism and spin splitting", "method": {"name": "r²SCAN", "program": "dft", "known_error": "Its classing of a given order agreed with a second analysis for all 137 antiferromagnets in our tests, so it is as sure as the calculated order and structure."}, "notes": ["The remaining notes are on the crystal's structure and ground state.", "r²SCAN puts the magnetic metals Cr, Fe and Co too low in energy beside many of their compounds, so one that has been made can seem unstable, most of all where that element is among its competing phases."], "caution": "The crystal's structure or ground state is in some doubt; see the notes after the results.", "structure": {"origin_choice": 2, "cell": {"a": 11.191}, "sites": [["Ti", "16c", 0, 0, 0], ["Ti", "48f", 0.4381, 0.125, 0.125], ["Co", "32e", 0.215, 0.215, 0.215]], "relaxed_in": "r²SCAN", "starting_structure": "a calculated one from the Materials Project"}, "values": {"is_altermagnet": false, "largest_spin_moment_within_a_sphere_μB": 0.83}, "ground_state": {"method": "r²SCAN", "program": "dft", "energy_above_hull_meV_per_atom": 65, "magnetic_order": "antiferromagnetic"}, "notes_on_the_results": {"notes": ["In the calculated order, spins are parallel out to 2.85 Å, and opposed in all of the Co–Co pairs at 4.03 Å and in all at 4.94 Å. The real crystal's pattern can be another.", "It isn't an altermagnet, since an inversion takes one spin's atoms to the other's, which makes the two spins' bands the same at every k-point. None of the orders that were searched is one.", "The remaining notes are on the crystal's structure and ground state.", "Another structure of this formula, one built by analogy with a form of Ti₂Rh, in space group I4/mmm, lies 51 meV per atom below the crystal.", "DFT often gives a metal weak moments that the real one lacks, so this one's may not be real."]}}